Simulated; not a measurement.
{"formula": "Hf2BiP", "space_group": "P6_3/mmc", "property": "optical response and colour of a metal", "method": {"name": "r²SCAN", "program": "dft", "known_error": "In our tests on 21 metals, its reflectance near 633 nm missed the measured one by 4 percentage points in the median, but by 19 to 28 in copper, TiN and AuAl₂, and in an earlier test by 38 in VN."}, "notes": ["The spectrum is that of independent particles, without local fields or spin–orbit coupling. The free electrons' damping isn't calculated, but taken as 0.1 eV. The transitions between bands are smeared by 0.1 eV, and their lifetimes, which would smooth peaks and dips, are left out.", "A reflectance is a flat surface's at normal incidence, and the colour is that of its mirror reflection in daylight. They and ε are means over polarisations. The film is free-standing and has that mean ε, and the sunlight is AM1.5G. The sphere is far smaller than the wavelength, and a value for a range is a mean over photon energy. The dip is the lowest clear local minimum from 390 to 750 nm, and its place is only rough.", "The lowest plasmon is taken as the first energy at which ε₁ rises through zero with an ε₂ under 2, or under 5 if that zero is sharp. The strongest peak of energy loss can lie far higher. Over 8 eV ε₁ often grazes zero, so the plasmon can be many eV wide, and another zero could have counted. Its energy hasn't been tested against measurement."], "structure": {"cell": {"a": 3.836, "c": 13.338}, "sites": [["Hf", "4f", "1/3", "2/3", 0.598], ["Bi", "2c", "1/3", "2/3", 0.25], ["P", "2a", 0, 0, 0]], "relaxed_in": "r²SCAN", "starting_structure": "a calculated one, made by putting other elements into a structure from the Materials Project or the Crystallography Open Database and relaxing it with the learned potential PET-OMat"}, "values": {"unscreened_plasma_energy_of_free_electrons_eV": 2.54, "least_unscreened_plasma_energy_over_polarisations_eV": 2.41, "polarisation_of_plasmon_and_onset": "none, as they are those of the mean ε", "lowest_plasmon_eV": 18.72, "interband_onset_eV": null, "reflectance_percent": {"450 nm": 43, "550 nm": 45, "633 nm": 46, "650 nm": 47}, "permittivity_at_633_nm": {"ε1": 4.6, "ε2": 16}, "dip_in_reflectance": {"wavelength_nm": 440, "reflectance_percent": 42}, "interband_ε2": {"0.5 eV": 53, "0.75 eV": 43, "1 eV": 34, "1.25 eV": 27, "1.5 eV": 23, "2 eV": 16, "3 eV": 16, "5 eV": 9.1}, "colour_CIELAB": {"L*": 73, "a*": 1, "b*": 2, "C*": 2}, "sunlight_absorbed_by_an_opaque_piece_percent": 48, "daylight_through_a_10_nm_film_percent": 29, "width_of_hyperbolic_range_eV": 0.0, "absorption_of_a_small_sphere_in_water_um2_per_um3": {"400 to 700 nm": 12, "700 to 1350 nm": 5.6}, "mean_interband_ε2_from_800_to_2500_nm": 35}, "ground_state": {"method": "r²SCAN", "program": "dft", "energy_above_hull_meV_per_atom": 0, "magnetic_order": "none"}, "notes_on_the_results": {"notes": ["The free electrons' plasma energy is 2.54 eV (2.6 across c and 2.4 along c). The mean ε₁ first rises through zero at 0.40 eV, but with an ε₂ of 69 that is too damped to count as a plasmon. The lowest zero that is sharp, or has little loss, is the plasmon at 18.72 eV.", "Up to 8 eV, the mean ε₂ of the transitions between bands has a local peak of 20 at 3.4 eV. It is already over 1 at 0.3 eV, the lowest energy that is looked at, so no onset is given. A clear window, in which it stays under 1 just above the plasmon, is looked for only where the plasmon lies under 5 eV.", "The absorption of a small sphere of it in water has no strong, clear peak between 0.5 and 5 eV, but rises to 55 μm² per μm³ by 5 eV. The sphere's plasmon needs ε₁ near −3.5 and a small ε₂.", "From 3.53 eV to 4.14 eV, ε₁ is negative for one polarisation and positive for another, and that is the widest of several such stretches. But to count as hyperbolic it has to be larger in size than ε₂ in both, and no such range is 0.05 eV wide. Within that stretch it comes nearest at 3.66 eV, where ε is −2.5 + 18i across c and 2.2 + 17i along c."]}, "run_times": {"this_property": ["r²SCAN single point with independent-particle optics (8 atoms, 484 k-points, 142 bands, k·p interpolation between the k-points): 71 s on 4 vCPUs (AMD EPYC)."]}}